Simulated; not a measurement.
{"material": "La(111) on SrHfO₃(001) (orthorhombic perovskite structure)", "family": "metal films on oxides and halides", "design": {"metal": "La(111)", "substrate": "SrHfO3(001)"}, "interface": "La(111) on SrHfO₃(001) (orthorhombic perovskite structure)", "metal_structure": "fcc", "model": "A clean film on a clean face, at 0 K. It is strained to a common cell with at least six of its atoms to a layer, and never to a smaller one or a multiple of that, even where the two lattices match, so it usually meets the face at many different sites. The work of adhesion is the work to part them, or twice the metal's surface energy if that is less. The contact angle follows from it by the Young–Dupré equation.", "method": "r²SCAN+rVV10 with PAW at 450 eV, in the DFT code. The learned potential PET-MAD searched for the face's reconstruction and the film's placing, and DFT relaxed the lowest that it found, with the ceramic's lower half held and the film's outer layers rigid. There is no dipole correction. Each material's crystal and surface energy, and an insulator's band edges, were calculated once beforehand, and aren't among this design's timed runs.", "check_against_measurements": {"summary": "The work of adhesion was compared with published wetting, mostly read at second hand (Harding 1970, Ogino 1973, Li 1992, Gladkikh 2015, and others). Nearly all is of liquid drops, whose works were divided by 0.78, the median ratio of the liquids' measured tensions to the calculated surface energies. On 46 pairs, changes were 0.73 J/m² off, against 0.84 for predicting none, but changes of substrate alone were no better than predicting none, and Fe, Co and Ni on silica came out about 1 J/m² too low. So the least change is supported only for a change of metal. A single contact angle, fitted to all pairs, does better, at 0.60. Pairs that reacted in the laboratory were left out, though some are allowed here, such as Ti on MgO. The angle was not scored, and the height and the barrier are unchecked. Three pairs that were found later, on Y₂O₃ and BaTiO₃, were missed by 0.4 to 0.6 J/m², and leave those figures nearly as they are. Only 16 of the listed crystals were compared, so the rest are unchecked, as are films of Sb, Bi and compounds.", "properties": {"work of adhesion": {"bar": "missed, with an error in a change of 0.73 J/m² where at most 0.45 was allowed, and 73% of signs right where 80% were needed", "least_change_taken_as_resolved": "0.8 J/m²"}}, "failed": {"a work of adhesion's change between two substrates": "an error in a change of 0.68 J/m², against a bar of 0.45 and 0.60 for predicting no change"}}, "known_limit": "The work to part is the strained film's, while the metal's surface energy is the unstrained one. The contact angle, the cap on the work of adhesion and any interface energy therefore mix the two, and may be biased where the strain changes the film's area by over 5%, as it does in this cell. The size of that bias wasn't calculated.", "warnings": ["To fit the cell, the film is strained by over 7% in one direction, far more than a thick film would hold. The work to part is that strained film's, while the metal's surface energy, which sets the contact angle and caps the work of adhesion, is the unstrained one.", "A barrier below about 1 eV may be no barrier at all, since r²SCAN's Fermi level stops near its own conduction edge, which lies up to 0.8 eV below HSE06's."], "caution": "Some of these results are doubtful; see the notes after them.", "work_of_adhesion_J_per_m2": 1.51, "work_to_part_J_per_m2": 1.51, "work_to_part_before_sides_relax_J_per_m2": 2.55, "work_to_part_by_PET_MAD_J_per_m2": 1.43, "given_back_as_sides_relax_J_per_m2": {"film": 0.31, "ceramic": 0.73}, "contact_angle_degrees": 40, "metal_surface_energy_J_per_m2": 0.85, "ceramic_surface_energy_mean_of_both_faces_J_per_m2": 1.63, "first_layer_above_highest_ceramic_atom_angstrom": 1.65, "first_layer_to_nearest_ceramic_atom": {"La–O": {"least_angstrom": 2.26, "mean_angstrom": 2.53, "film_atoms": 11, "film_atoms_near_the_least": 8, "near_means_within_angstrom": 0.35}, "La–Sr": {"least_angstrom": 3.75, "mean_angstrom": 3.84, "film_atoms": 11, "film_atoms_near_the_least": 11, "near_means_within_angstrom": 0.35}, "La–Hf": {"least_angstrom": 3.32, "mean_angstrom": 3.81, "film_atoms": 11, "film_atoms_near_the_least": 5, "near_means_within_angstrom": 0.35}}, "in_the_top_angstrom_of_a_cell_of_the_bare_face": "4 O, 2 Sr and 2 Hf", "area_angstrom2": 141.2, "film_principal_strains": [0.0734, 0.0091], "angle_as_laid_between_film_shortest_in_plane_bond_and_face_shortest_repeat_degrees": 11.4, "k_mesh": [3, 2, 1], "electron_barrier_with_HSE06_edges_eV": 0.99, "ceramic_HSE06_gap_on_its_mesh_eV": 5.88, "barrier_range_over_the_middle_atoms_eV": 0.49, "barrier_definition": "The bulk's HSE06 conduction edge, lined up on the electrostatic potential at the slab's middle atoms, less the slab's r²SCAN+rVV10 Fermi level. The range is the span of those atoms' line-ups. That span is between single sites of a thin, relaxed slab, and isn't the mean's error. In 173 test designs the innermost atoms alone moved the mean by at most about 0.25 eV.", "bulk_HSE06_and_r2SCAN_edges_seconds_on_16_CPUs": 79, "crystals": ["SrHfO₃ is indexed in Pnma, with a = 5.781 Å, b = 8.139 Å, c = 5.754 Å, as DFT relaxed it. It started from the Materials Project's entry mp-3378, which PET-MAD relaxed first."], "structure_relaxed_by_PET_MAD": {"cell_angstrom": [[5.781, 8.139, 0.0], [-11.562, 8.139, 0.0], [0.0, 0.0, 32.422]], "elements": ["O", "O", "O", "O", "O", "O", "O", "O", "O", "Sr", "Sr", "Sr", "Hf", "Hf", "Hf", "Hf", "Hf", "Hf", "Sr", "Sr", "Sr", "O", "O", "O", "O", "O", "O", "O", "O", "O", "O", "O", "O", "O", "O", "O", "O", "O", "O", "Sr", "Sr", "Sr", "Hf", "Hf", "Hf", "Hf", "Hf", "Hf", "Sr", "Sr", "Sr", "O", "O", "O", "O", "O", "O", "O", "O", "O", "O", "O", "O", "O", "O", "O", "O", "O", "O", "Sr", "Sr", "Sr", "Hf", "Hf", "Hf", "Hf", "Hf", "Hf", "Sr", "Sr", "Sr", "O", "O", "O", "O", "O", "O", "O", "O", "O", "O", "O", "O", "O", "O", "O", "O", "O", "O", "Sr", "Sr", "Sr", "Hf", "Hf", "Hf", "Hf", "Hf", "Hf", "Sr", "Sr", "Sr", "O", "O", "O", "O", "O", "O", "O", "O", "O", "La", "La", "La", "La", "La", "La", "La", "La", "La", "La", "La", "La", "La", "La", "La", "La", "La", "La", "La", "La", "La", "La", "La", "La", "La", "La", "La", "La", "La", "La", "La", "La", "La", "La", "La", "La", "La", "La", "La", "La", "La", "La", "La", "La"], "positions_angstrom": [[-7.68, 8.093, 5.5], [3.882, 8.093, 5.5], [-1.899, 8.093, 5.5], [-1.899, 12.255, 5.5], [-7.68, 12.255, 5.5], [-1.899, 4.115, 5.5], [0.201, 10.174, 6.038], [-5.58, 10.174, 6.038], [0.201, 2.034, 6.038], [-3.05, 14.244, 6.349], [2.731, 6.104, 6.349], [-3.05, 6.104, 6.349], [-6.023, 8.187, 6.476], [5.54, 8.187, 6.476], [-0.242, 8.187, 6.476], [-6.023, 12.161, 6.476], [-0.242, 4.021, 6.476], [-0.242, 12.161, 6.476], [-3.032, 10.174, 6.189], [-8.813, 10.174, 6.189], [2.749, 10.174, 6.189], [-5.636, 14.243, 6.472], [0.145, 6.104, 6.472], [-5.636, 6.104, 6.472], [-4.126, 12.039, 7.608], [1.655, 3.899, 7.608], [-4.126, 3.899, 7.608], [-4.126, 8.309, 7.608], [-9.907, 8.309, 7.608], [1.655, 8.309, 7.608], [-1.138, 8.389, 8.194], [-6.919, 8.389, 8.194], [4.643, 8.389, 8.194], [-1.138, 11.958, 8.194], [-6.919, 11.958, 8.194], [-1.138, 3.819, 8.194], [-8.516, 6.104, 8.876], [3.046, 6.104, 8.876], [-2.735, 6.104, 8.876], [-5.62, 10.174, 9.342], [0.161, 2.034, 9.342], [0.161, 10.174, 9.342], [-2.946, 8.123, 9.261], [-8.727, 8.123, 9.261], [2.835, 8.123, 9.261], [-2.946, 12.225, 9.261], [2.835, 4.086, 9.261], [-2.946, 4.086, 9.261], [-5.932, 6.104, 9.324], [-5.932, 14.243, 9.324], [-0.151, 6.104, 9.324], [-2.992, 10.174, 9.632], [-8.772, 10.174, 9.632], [2.79, 10.174, 9.632], [-4.524, 12.51, 10.546], [1.257, 4.371, 10.546], [-4.524, 4.371, 10.546], [-10.305, 7.838, 10.546], [1.257, 7.838, 10.546], [-4.524, 7.838, 10.546], [-7.446, 7.886, 10.998], [4.116, 7.893, 11.006], [-1.666, 7.883, 10.992], [-1.662, 12.455, 10.999], [-7.453, 12.46, 11.0], [-1.666, 4.308, 10.999], [-0.1, 10.166, 11.928], [-5.876, 10.177, 11.929], [-0.064, 2.035, 11.951], [-3.03, 14.246, 12.157], [2.743, 6.097, 12.156], [-3.032, 6.1, 12.162], [-5.792, 8.115, 12.182], [5.774, 8.11, 12.184], [-0.033, 8.111, 12.18], [-5.803, 12.234, 12.172], [-0.023, 4.096, 12.192], [-0.005, 12.224, 12.178], [-2.79, 10.162, 12.142], [-8.591, 10.18, 12.147], [-2.785, 2.038, 12.134], [-5.636, 14.238, 12.539], [0.172, 6.108, 12.514], [-5.64, 6.101, 12.54], [-4.112, 11.964, 13.43], [1.671, 3.866, 13.451], [-4.079, 3.772, 13.409], [-4.093, 8.413, 13.415], [-9.86, 8.338, 13.413], [1.662, 8.402, 13.46], [-1.197, 8.179, 13.919], [-6.945, 8.258, 13.924], [4.648, 8.22, 13.941], [-1.155, 12.1, 13.917], [-6.955, 12.108, 13.928], [-1.18, 4.018, 13.931], [-8.752, 6.091, 14.878], [2.793, 6.118, 14.9], [-3.138, 6.094, 14.73], [-5.642, 10.18, 14.978], [0.078, 2.073, 15.049], [0.06, 10.121, 15.015], [-2.939, 8.092, 15.088], [-8.656, 8.149, 15.056], [2.92, 8.174, 15.042], [-2.869, 12.168, 15.027], [2.911, 4.06, 15.082], [-2.941, 4.089, 15.082], [-5.76, 6.082, 15.028], [-5.721, 14.249, 15.041], [0.104, 6.092, 14.995], [-2.82, 10.152, 15.239], [-8.726, 10.177, 15.26], [-2.687, 2.046, 15.294], [-4.422, 12.227, 16.438], [1.318, 4.152, 16.46], [-4.599, 3.903, 16.255], [-10.239, 8.072, 16.409], [1.379, 8.13, 16.454], [-4.589, 8.243, 16.294], [-5.857, 16.179, 18.364], [-0.273, 20.374, 18.327], [-0.169, 16.107, 18.205], [-8.729, 18.204, 17.825], [-8.976, 14.26, 17.745], [-3.141, 18.347, 17.805], [-11.574, 20.349, 18.253], [-11.885, 16.264, 18.281], [-6.171, 20.525, 18.337], [-14.619, 22.309, 17.716], [-8.963, 26.504, 17.794], [-3.246, 16.449, 21.029], [-4.219, 12.924, 20.872], [0.43, 17.559, 21.069], [-5.996, 19.007, 21.044], [-7.166, 15.679, 21.127], [-2.421, 20.26, 21.052], [-8.812, 22.471, 20.529], [-9.616, 18.644, 20.831], [-5.084, 22.972, 20.956], [-12.102, 21.793, 21.323], [-13.21, 18.01, 21.335], [-0.385, 19.258, 23.902], [-1.436, 15.558, 23.902], [-2.487, 11.859, 23.902], [-3.013, 22.218, 23.902], [-4.064, 18.518, 23.902], [-5.115, 14.818, 23.902], [-5.64, 25.177, 23.902], [-6.692, 21.478, 23.902], [-7.743, 17.778, 23.902], [-9.319, 24.438, 23.902], [-10.37, 20.738, 23.902], [-3.538, 16.298, 26.922], [1.192, 20.738, 26.922], [0.141, 17.038, 26.922], [-6.166, 19.258, 26.922], [-7.217, 15.558, 26.922], [-2.487, 19.998, 26.922], [-8.794, 22.218, 26.922], [-9.845, 18.518, 26.922], [-5.115, 22.958, 26.922], [-12.473, 21.478, 26.922], [-7.743, 25.917, 26.922]]}, "structure_relaxed_by_DFT": {"cell_angstrom": [[5.781, 8.139, 0.0], [-11.562, 8.139, 0.0], [0.0, 0.0, 32.422]], "elements": ["O", "O", "O", "O", "O", "O", "O", "O", "O", "Sr", "Sr", "Sr", "Hf", "Hf", "Hf", "Hf", "Hf", "Hf", "Sr", "Sr", "Sr", "O", "O", "O", "O", "O", "O", "O", "O", "O", "O", "O", "O", "O", "O", "O", "O", "O", "O", "Sr", "Sr", "Sr", "Hf", "Hf", "Hf", "Hf", "Hf", "Hf", "Sr", "Sr", "Sr", "O", "O", "O", "O", "O", "O", "O", "O", "O", "O", "O", "O", "O", "O", "O", "O", "O", "O", "Sr", "Sr", "Sr", "Hf", "Hf", "Hf", "Hf", "Hf", "Hf", "Sr", "Sr", "Sr", "O", "O", "O", "O", "O", "O", "O", "O", "O", "O", "O", "O", "O", "O", "O", "O", "O", "O", "Sr", "Sr", "Sr", "Hf", "Hf", "Hf", "Hf", "Hf", "Hf", "Sr", "Sr", "Sr", "O", "O", "O", "O", "O", "O", "O", "O", "O", "La", "La", "La", "La", "La", "La", "La", "La", "La", "La", "La", "La", "La", "La", "La", "La", "La", "La", "La", "La", "La", "La", "La", "La", "La", "La", "La", "La", "La", "La", "La", "La", "La", "La", "La", "La", "La", "La", "La", "La", "La", "La", "La", "La"], "positions_angstrom": [[-7.68, 8.093, 5.5], [3.882, 8.093, 5.5], [-1.899, 8.093, 5.5], [-1.899, 12.255, 5.5], [-7.68, 12.255, 5.5], [-1.899, 4.115, 5.5], [0.201, 10.174, 6.038], [-5.58, 10.174, 6.038], [0.201, 2.034, 6.038], [-3.05, 14.244, 6.349], [2.731, 6.104, 6.349], [-3.05, 6.104, 6.349], [-6.023, 8.187, 6.476], [5.54, 8.187, 6.476], [-0.242, 8.187, 6.476], [-6.023, 12.161, 6.476], [-0.242, 4.021, 6.476], [-0.242, 12.161, 6.476], [-3.032, 10.174, 6.189], [-8.813, 10.174, 6.189], [2.749, 10.174, 6.189], [-5.636, 14.243, 6.472], [0.145, 6.104, 6.472], [-5.636, 6.104, 6.472], [-4.126, 12.039, 7.608], [1.655, 3.899, 7.608], [-4.126, 3.899, 7.608], [-4.126, 8.309, 7.608], [-9.907, 8.309, 7.608], [1.655, 8.309, 7.608], [-1.138, 8.389, 8.194], [-6.919, 8.389, 8.194], [4.643, 8.389, 8.194], [-1.138, 11.958, 8.194], [-6.919, 11.958, 8.194], [-1.138, 3.819, 8.194], [-8.516, 6.104, 8.876], [3.046, 6.104, 8.876], [-2.735, 6.104, 8.876], [-5.62, 10.174, 9.342], [0.161, 2.034, 9.342], [0.161, 10.174, 9.342], [-2.946, 8.123, 9.261], [-8.727, 8.123, 9.261], [2.835, 8.123, 9.261], [-2.946, 12.225, 9.261], [2.835, 4.086, 9.261], [-2.946, 4.086, 9.261], [-5.932, 6.104, 9.324], [-5.932, 14.243, 9.324], [-0.151, 6.104, 9.324], [-2.992, 10.174, 9.632], [-8.772, 10.174, 9.632], [2.79, 10.174, 9.632], [-4.524, 12.51, 10.546], [1.257, 4.371, 10.546], [-4.524, 4.371, 10.546], [-10.305, 7.838, 10.546], [1.257, 7.838, 10.546], [-4.524, 7.838, 10.546], [-7.44, 7.893, 10.952], [4.121, 7.863, 10.959], [-1.66, 7.868, 10.943], [-1.658, 12.472, 10.95], [-7.448, 12.489, 10.953], [-1.661, 4.33, 10.948], [-0.055, 10.167, 11.81], [-5.839, 10.19, 11.807], [-0.06, 2.028, 11.826], [-3.023, 14.258, 12.142], [2.714, 6.1, 12.135], [-3.057, 6.107, 12.143], [-5.79, 8.148, 12.202], [5.751, 8.124, 12.191], [-0.054, 8.131, 12.182], [-5.826, 12.225, 12.182], [-0.047, 4.072, 12.191], [-0.01, 12.21, 12.185], [-2.768, 10.171, 12.177], [-8.548, 10.159, 12.152], [-2.78, 2.057, 12.178], [-5.705, 14.242, 12.566], [0.095, 6.102, 12.531], [-5.722, 6.109, 12.531], [-4.126, 12.014, 13.403], [1.67, 3.838, 13.394], [-4.083, 3.822, 13.356], [-4.087, 8.418, 13.367], [-9.862, 8.345, 13.372], [1.664, 8.353, 13.395], [-1.225, 8.373, 13.854], [-7.013, 8.44, 13.845], [4.598, 8.366, 13.88], [-1.217, 11.929, 13.841], [-7.014, 11.939, 13.859], [-1.21, 3.85, 13.86], [-8.467, 6.112, 14.814], [2.968, 6.097, 14.815], [-2.836, 6.112, 14.643], [-5.698, 10.152, 15.129], [-0.003, 2.077, 15.18], [0.073, 10.162, 15.12], [-2.945, 8.103, 15.1], [-8.722, 8.166, 15.031], [2.868, 8.155, 14.996], [-2.916, 12.2, 14.992], [2.841, 4.045, 15.028], [-2.947, 4.124, 15.088], [-5.855, 6.064, 15.024], [-5.858, 14.222, 15.114], [-0.055, 6.116, 15.022], [-3.001, 10.188, 15.36], [-8.834, 10.171, 15.426], [-2.902, 2.035, 15.306], [-4.318, 12.465, 16.469], [1.352, 4.302, 16.428], [-4.648, 4.141, 16.141], [-10.225, 7.806, 16.349], [1.424, 8.001, 16.451], [-4.663, 7.985, 16.117], [-5.713, 16.142, 18.431], [-0.137, 20.526, 18.465], [0.369, 16.063, 18.245], [-8.657, 18.055, 17.813], [-9.011, 14.251, 17.751], [-3.046, 18.535, 17.948], [-11.194, 20.462, 18.309], [-12.07, 16.133, 18.354], [-6.429, 20.722, 18.328], [-14.401, 22.386, 17.746], [-8.702, 26.774, 17.87], [-3.215, 16.501, 21.108], [-4.03, 12.967, 21.028], [0.372, 17.632, 21.11], [-5.81, 18.996, 21.104], [-7.303, 15.715, 21.224], [-2.176, 20.325, 21.147], [-8.63, 22.548, 20.88], [-9.503, 18.614, 21.111], [-5.02, 22.871, 21.043], [-12.116, 21.93, 21.339], [-13.245, 18.293, 21.231], [-0.428, 19.191, 24.12], [-1.479, 15.492, 24.12], [-2.53, 11.792, 24.12], [-3.055, 22.151, 24.12], [-4.106, 18.451, 24.12], [-5.157, 14.752, 24.12], [-5.683, 25.111, 24.12], [-6.734, 21.411, 24.12], [-7.785, 17.711, 24.12], [-9.362, 24.371, 24.12], [-10.413, 20.671, 24.12], [-3.581, 16.231, 27.14], [1.149, 20.671, 27.14], [0.098, 16.971, 27.14], [-6.209, 19.191, 27.14], [-7.26, 15.492, 27.14], [-2.53, 19.931, 27.14], [-8.836, 22.151, 27.14], [-9.887, 18.451, 27.14], [-5.158, 22.891, 27.14], [-12.515, 21.411, 27.14], [-7.785, 25.85, 27.14]]}, "notes_on_the_results": {"warnings": ["The first layer's atoms have moved sideways against one another by 1.3 Å in rms, so that layer has turned or rearranged under the rest of the film, and the results are for that structure. In PET-MAD this placing takes 1.43 J/m² to part, against a median of 1.38 for all 16.", "The ceramic's top, from which the height is taken, is at its highest O, and 0.50 Å above the bare face's. Of the atoms in its outer 1 Å, 6 of 12 O have risen by 0.14 to 0.50 Å, 1 of 6 Hf has risen by 0.11 Å, 4 of 12 O have sunk by 0.13 to 0.35 Å and 3 of 6 Sr have sunk by 0.12 to 0.18 Å. The rest have kept their heights within 0.1 Å."]}, "run_times": ["search of a film's placings with PET-MAD (164 atoms): 275 s on 16 vCPUs (Intel Xeon).", "r²SCAN+rVV10 relaxation of a slab, 6 runs (44 to 164 atoms): 71 to 2,781 s each on 16 vCPUs (AMD EPYC, Intel Xeon).", "r²SCAN+rVV10 levels of a slab (164 atoms): 271 s on 16 vCPUs (AMD EPYC)."]}